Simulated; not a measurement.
{"film": "amorphous In–Ga oxide (In:Ga = 3:1)", "defect": "an oxygen vacancy", "method": "Plane-wave PAW DFT in VASP 6.6.1, with the potentials In_d, Ga_d_GW, Zn, O and H, at 450 eV, in a periodic amorphous cell of about 72 metal atoms, made self-consistent at the one k-point (¼, ¼, ¼). Each run begins with a rough one in PBEsol, which in a charged cell gives a BRMIX warning, as it starts from neutral atoms. Every run is a single point at a structure that r²SCAN relaxed in our DFT code, in a cell that a learned potential had quenched. A defect's structure is a minimum from a search about one site. It needn't be the lowest there, nor its charge the stable one. The cell has one defect for about 100 O, and a uniform background cancels any charge. Its O are matched to the perfect film's by the least movement, which also names any vacant site, and a distance from the defect is from the nearest of that site and its H. r²SCAN and LAK are meta-GGAs, and HSE06 is a screened hybrid. A shift is a core electron's binding energy, as XPS sees it, less its element's mean in the perfect cell. An initial-state shift has no hole, and is that of the depth of r²SCAN's 1s level, for the metals too. A shift with the hole comes from the cost in total energy of taking an electron from one atom's O 1s, In 3d, Ga 2p or Zn 2p shell and out of the cell, while the valence electrons relax, without spin, and the atoms and the other core electrons are held. That cost less the 1s level's depth is set against its mean over eight O, or two atoms of that metal, drawn at random from the perfect cell, and the difference is added to the initial-state shift. A defect's cell is aligned with the perfect one on the levels of the half of the atoms that lie furthest from the defect. The atoms described are any hydroxyl's O, the nearest metal to any H on metal and, where electrons are trapped, the nearby metal or pair of metals whose spheres gain most s electrons in r²SCAN. Beside an H, those must also match the metals that hold the electrons in our DFT code. If that leaves no O or no metal, the most changed one is added, which is that within 4 Å whose 1s level the defect moves most, up or down. In, Ga and Zn count as bonded to O within 2.65, 2.35 and 2.5 Å, and to H within 2.45, 2.2 and 2.25, and H to O within 1.3.", "film's_making": "The film is modelled by 8 cubic, periodic and stoichiometric cells of 180 atoms, with no surface and no hydrogen of their own. A learned potential cooled each from a melt, at 10 K/ps from 1,900 to 700 K, at no pressure. r²SCAN relaxed the cells to zero pressure, though a cube keeps a shear stress of about 1 GPa, and aged them: it put a vacancy (neutral, and +2) or a proton at each O, or a hydride beside each metal atom, relaxed, undid that and relaxed again, and kept any form that was over 0.04 eV lower with no O–O or metal–metal bond. A wider search can still find lower ones. A sputtered or ALD film isn't made so, and its structure may differ.", "known_errors": "An initial-state shift can have the wrong sign beside a defect: in our first 450 or so defects, r²SCAN's hole added 0.4 to 1.0 eV at a hydroxyl, and took 0.3 to 1.0 eV from a metal with trapped electrons, 0.2 ± 0.1 from a hydride's metal and 0.1 ± 0.2 from an O beside a vacancy. Beside a charged defect that was alone, with no free carriers, the shifts would be roughly 0.2 eV higher for each positive charge and lower for each negative one, which can be 100% of them, and that isn't added. The few drawn atoms leave the zero of the shifts with a hole unsure by about 0.04 eV, or 8% of a shift of 0.5 eV. In five defects' cells, a cutoff of 600 eV or four k-points moved r²SCAN's shifts by at most 0.01 eV, or 2% of their mean size. Between gases, such shifts were within about 5% of those of PySCF with all electrons, though each metal had only two or three gases. No larger cell was tried, and no second code has repeated a film.", "lab_check": "Against hydroxyls' measured O 1s shifts in eight crystalline hydroxides and oxyhydroxides, r²SCAN's were 14% (0.16 eV) off on average, mostly too small, which passes our bar of 25%. LAK's and HSE06's were 12% off. In amorphous InGaZnO₄, ZnGa₂O₄ and ZnAl₂O₄, seven separations of O 1s from a metal's line, less the same in that metal's own oxide, were 92% (0.23 eV) off in r²SCAN, which misses that bar, though the sources themselves scatter by 0.1 to 0.3 eV. The shifts of metal–metal bonds in GaSe and InSe had the right sign and were 33% too small, but are too few for a test. No shift at a vacancy or a hydride was checked.", "series": "XPS shifts: oxygen vacancies in amorphous In–Ga oxide (In:Ga = 3:1)", "cell": {"name": "cell 3, site 142, from a later search", "atoms_with_no_defect": "In54 Ga18 O108", "side_Å": 13.35, "film's_density_g/cm³": 6.51}, "charge": "+2", "metals_about_the_vacant_site_in_the_perfect_film": "In2Ga", "atoms_within_4_Å_of_the_defect_or_described_below,_by_their_numbers_in_this_cell,_xyz_in_Å": "the vacant site: 0.00 0.00 0.00; O 169: 0.85 0.89 -1.29; Ga 56: 0.47 -0.68 -2.10; O 113: 0.75 1.34 1.76; In 46: 0.89 -0.74 2.16; In 43: -0.41 2.49 0.19; Ga 70: -2.39 -0.08 -0.91; O 168: -1.32 -1.11 -1.98; O 92: -2.13 1.64 -0.49; O 142: 2.59 -0.67 1.03; O 139: 1.56 -1.98 -1.39; In 48: 2.55 1.40 0.46; O 150: -2.74 -1.20 0.50; O 79: -0.99 -0.64 3.09; O 167: 0.27 -2.95 1.86; O 157: 1.47 3.18 -0.41; Ga 68: 2.83 -2.13 -0.06; In 11: -2.04 -2.35 2.23; In 38: -1.51 1.39 3.31; In 18: 2.08 2.35 -2.35; O 107: -1.34 3.09 2.04", "atoms": [{"line": "O 1s of atom 113", "is": "the most changed O within 4 Å", "neighbours_(and_how_many_O_each_metal_has)": "In at 2.12 Å (5 O), In at 2.22 Å (6 O), In at 2.26 Å (6 O), In at 2.26 Å (6 O)", "from_the_defect_Å": 2.33, "in_the_perfect_film": "In at 2.11 Å (6 O), In at 2.12 Å (6 O), In at 2.14 Å (6 O), In at 2.34 Å (6 O)", "moved_from_there_Å": 0.38, "initial-state_shift_in_r²SCAN_eV": 0.69, "of_which_the_change_from_the_perfect_film_eV": 0.93, "shift_with_the_hole_eV": {"r²SCAN": 0.58, "LAK": 0.59, "HSE06": 0.6}}, {"line": "In 3d of atom 46", "is": "the most changed metal within 4 Å", "neighbours": "O at 2.05, 2.10, 2.11, 2.12 and 2.32 Å; nearest metal In at 3.08 Å", "from_the_defect_Å": 2.45, "in_the_perfect_film": "O at 2.10, 2.12, 2.13, 2.13, 2.22 and 2.42 Å; nearest metal In at 3.12 Å", "moved_from_there_Å": 0.33, "initial-state_shift_in_r²SCAN_eV": 0.8, "of_which_the_change_from_the_perfect_film_eV": 0.82, "shift_with_the_hole_eV": {"r²SCAN": 0.79, "LAK": 0.8, "HSE06": 0.84}}], "other_atoms_within_4_Å": {"columns": "the atom (and its neighbours), its distance from the defect in Å, its initial-state shift in r²SCAN, and the change in that from the perfect film, in eV", "rows": ["O 169 (In3Ga, was InGa2) 1.79 0.14 0.27", "Ga 56 (4 O) 2.26 0.23 -0.09", "In 43 (6 O) 2.53 0.18 0.08", "Ga 70 (4 O) 2.56 0.54 0.53", "O 168 (InGa2) 2.63 0.64 0.29", "O 92 (In2Ga) 2.73 0.44 0.34", "O 142 (In2Ga) 2.86 0.66 0.59", "O 139 (InGa2) 2.88 0.12 -0.29", "In 48 (6 O) 2.94 0.35 0.29", "O 150 (In3Ga) 3.03 0.77 0.04", "O 79 (In4) 3.31 1.14 0.47", "O 167 (In3Ga) 3.50 0.69 0.29", "O 157 (In4) 3.53 -0.20 -0.09", "Ga 68 (4 O) 3.54 0.11 -0.03", "In 11 (6 O) 3.83 0.31 0.26", "In 38 (5 O) 3.89 0.20 0.25", "In 18 (6 O) 3.92 -0.48 0.17", "O 107 (In3) 3.94 -0.10 0.01"]}, "initial-state_shifts_in_r²SCAN_of_the_cell's_107_O": {"mean_change_from_the_perfect_film_of_the_11_within_4_Å_eV": 0.26, "greatest_eV": {"here": 1.14, "at_the_same_sites_in_the_perfect_film": 0.73}, "number_over_+0.8_eV": {"here": 1, "at_the_same_sites_in_the_perfect_film": 0}}, "rough_addition_to_the_shifts_beside_the_defect_if_it_were_alone,_with_no_background_or_free_carriers,_as_a_point_charge_in_the_film's_calculated_static_permittivity_eV": 0.34, "mean_seconds_for_one_hole_on_16_vCPUs,_with_the_last_two_starting_from_r²SCAN's_orbitals": {"the start in PBEsol": 254, "r²SCAN": 428, "LAK": 568, "HSE06": 2400}, "run_times": ["r²SCAN ground state, with core levels and field gradients, in VASP, 2 runs (179 to 180 atoms): 460 to 660 s each on 16 vCPUs (AMD EPYC, Intel Xeon).", "single points with a core hole in r²SCAN, then LAK, then HSE06, in VASP, 2 runs (179 atoms): 2,691 to 4,614 s each on 16 vCPUs (AMD EPYC).", "LAK ground state, with core levels and field gradients, in VASP (179 atoms): 656 s on 16 vCPUs (AMD EPYC).", "HSE06 ground state, with core levels and field gradients, in VASP (179 atoms): 3,340 s on 16 vCPUs (AMD EPYC)."]}